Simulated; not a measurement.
{"formula": "YMgRhSi2", "space_group": "C2/m", "property": "electric field gradients and quadrupole couplings", "method": {"name": "r²SCAN", "program": "dft", "known_error": "In our tests on 74 crystals, 83 quadrupole couplings of various elements lay typically 10% from the measured ones, and within 25% four times in five, though small ones can be far off."}, "notes": ["The gradients are for atoms at rest. Vzz is the tensor's principal value of largest size. A coupling is the size of eQVzz/h, for the isotope's tabulated quadrupole moment Q (Stone, IAEA, INDC(NDS)-0833, 2021). A site's number counts its element's sites in the structure's order."], "caution": "Some of these results are doubtful; see the notes after them.", "values": {"sites": {"Y": {"Vzz_1e21_V_per_m2": 3.43, "asymmetry": 0.75}, "Mg": {"Vzz_1e21_V_per_m2": -1.09, "asymmetry": 0.18, "Vzz_axis": "towards a neighbouring Si", "isotope": "25Mg", "quadrupole_coupling_size_MHz": 5.22, "highest_NQR_line_MHz": 1.56}, "Rh": {"Vzz_1e21_V_per_m2": 4.75, "asymmetry": 0.97}, "Si1": {"Vzz_1e21_V_per_m2": 3.29, "asymmetry": 0.89}, "Si2": {"Vzz_1e21_V_per_m2": 1.94, "asymmetry": 0.05}}}, "structure": {"cell": {"a": 10.461, "b": 4.174, "c": 9.887, "beta": 121.48}, "sites": [["Y", "4i", 0.0186, 0, 0.1916], ["Mg", "4i", 0.1753, 0, 0.6072], ["Rh", "4i", 0.2734, 0, 0.1246], ["Si", "4i", 0.3584, 0, 0.9372], ["Si", "4i", 0.4914, 0, 0.6165]], "relaxed_in": "r²SCAN", "starting_structure": "a calculated one from the Open Quantum Materials Database"}, "ground_state": {"method": "r²SCAN", "program": "dft", "energy_above_hull_meV_per_atom": 107, "magnetic_order": "none"}, "notes_on_the_results": {"notes": ["At Y, Rh, Si1 and Si2, a coarser mesh of k-points may change the gradient by up to a quarter, or by 0.04 × 10²¹ V/m² where it is small.", "Where the asymmetry is near 1, Vzz's sign and axis say little."]}, "run_times": {"this_property": ["r²SCAN single point with electric field gradients, 2 runs (10 atoms): 30 s (2,160 k-points) and 34 s (1,080 k-points) on 16 vCPUs (Intel Xeon)."]}}